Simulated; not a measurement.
{"formula": "ZnSb", "space_group": "Imm2", "property": "orbital make-up of the electronic states", "method": {"name": "r²SCAN+rVV10, with Löwdin's projections of the states", "program": "our DFT code", "known_error": "In our tests on 61 crystals, our DFT code and VASP agreed within 0.05 eV on a centre and 1 point on a share nine times in ten, but another choice of orbitals often changes a share by 10 to 60% of itself, and typically moves a centre by 0.1 eV, or by 0.3 for an early metal's d and 0.7 for a metal's p."}, "notes": ["Our DFT code projects the states on free atoms' orbitals, made orthogonal by Löwdin's method, and our own script averages over energy, so counts and shares are approximate.", "A shell's centre is the mean energy of the middle 80% of its filled states, over all its element's atoms, and its marks are the means around their 10% and 90% points. Its count includes its share of the bonds, so a formally empty shell has one too.", "In our tests against measurement (in arXiv:1505.05245 and arXiv:2007.11150), r²SCAN put the d states of Zn and Cd 1.6 to 3.2 eV too high.", "Energies are from the Fermi level, and states are counted down to −17 eV. A shell may have gaps between its marks, so its centre is a mean and needn't be a level. Weight in a distant band can pull a mark far out, and the centre too.", "Densities of states are of both spins, and are converged to about 5%, except beside narrow peaks and in dips. Those at the Fermi level are averaged over about 0.1 eV, so beside a steep edge they take in its tail.", "The rest of the states lies in shells that aren't named, such as most elements' outer s, or in no orbital, as between the atoms. Most metals' empty p shells aren't projected on, so their neighbours' counts and shares take in part of that weight.", "These states are calculated without spin–orbit coupling, which would split Sb 5p."], "caution": "The crystal's structure or ground state is in some doubt; see the notes after the results.", "structure": {"cell": {"a": 3.196, "b": 4.476, "c": 7.091}, "sites": [["Zn", "2a", 0, 0, 0], ["Sb", "2b", 0, 0.5, 0.189]], "relaxed_in": "r²SCAN+rVV10", "starting_structure": "a calculated one from the Alexandria database"}, "values": {"filled_shells": {"Zn 3d": {"electrons_per_atom": 10.0, "centre_eV": -7.31, "lower_mark_eV": -7.5, "upper_mark_eV": -7.0}, "Sb 5s": {"electrons_per_atom": 1.8, "centre_eV": -9.24, "lower_mark_eV": -10.9, "upper_mark_eV": -4.3}, "Sb 5p": {"electrons_per_atom": 4.0, "centre_eV": -2.63, "lower_mark_eV": -6.2, "upper_mark_eV": -0.7}}, "states_at_the_fermi_level_per_eV_per_atom": 0.25, "mean_states_per_eV_per_atom_in_ranges_from_the_fermi_level": {"−1.5 to 0 eV": 0.49, "−0.3 to 0 eV": 0.28, "0 to 0.3 eV": 0.21, "0 to 1.5 eV": 0.13}, "shares_at_the_fermi_level_percent": {"Sb 5p": 85, "Sb 5s": 4, "Zn 3d": 2, "the rest": 9}, "states_at_the_fermi_level_per_eV_per_atom_of_its_element": {"Zn 3d": 0.012, "Sb 5s": 0.02, "Sb 5p": 0.43}}, "ground_state": {"method": "r²SCAN+rVV10", "program": "our DFT code", "energy_above_hull_meV_per_atom": 39, "magnetic_order": "none"}, "notes_on_the_results": {"notes": ["Within 1.5 eV of the Fermi level the density of states, per eV and atom and averaged over about 0.1 eV, is highest (0.72) at −1.40 eV. Within 1.5 eV of the Fermi level it is lowest (0.092) at +0.75 eV.", "The remaining notes are on the crystal's structure and ground state.", "The crystal lies 39 meV per atom above another structure of this formula, a measured one (COD 9008882) in space group Pbca."]}, "run_times": {"this_property": ["Our DFT code, r²SCAN+rVV10 single point with density of states (2 atoms, 12×12×12 k-mesh, 22×22×22 k-mesh for the density of states): 15 s on 16 vCPUs (AMD EPYC)."]}}